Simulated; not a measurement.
{"formula": "YTaPt2Sn2", "space_group": "Pmn2_1", "property": "effective masses", "method": {"name": "r²SCAN without spin–orbit coupling or phonons, as the bare bands' conductivity masses, averaged over each edge's carriers at 300 K", "program": "The DFT code and BoltzTraP2 26.3.1", "known_error": "In our tests against HSE06 with spin–orbit coupling, r²SCAN's mean masses were 8% off for the electrons of 12 semiconductors and 13% off for the holes of nine, which were mostly too light."}, "notes": ["A carrier's mass is the harmonic mean over directions.", "The distance to the next band is the least at one k-point, among the states within 0.1 eV of the edge.", "Spin–orbit coupling on its heavy atoms can change the masses markedly.", "Coordinates of k are in the reciprocal axes of the conventional cell.", "The remaining notes are on the crystal's structure and ground state.", "In an intermetallic compound, boride, carbide or silicide of a transition metal, the gap in r²SCAN can be too wide as well as too narrow.", "With spin–orbit coupling a gap in r²SCAN is usually too narrow, so it needn't be nearer the real one than the gap without."], "caution": "Some of these results are doubtful; see the notes after them.", "values": {"electron_mass_mₑ": 0.88, "electron_masses_by_direction_mₑ": {"along c": 0.64, "along a": 0.88, "along b": 1.4}, "electron_density_of_states_mass_mₑ": 1.4, "effective_density_of_conduction_states_at_300_K_per_cm3": 4e+19, "conduction_bottom_at": "zone-boundary point k = (0.5, 0, 0)", "distance_to_the_next_conduction_band_eV": 0.0, "hole_mass_mₑ": 0.87, "hole_masses_by_direction_mₑ": {"along a": 0.44, "along c": 0.94, "along b": 14}, "hole_density_of_states_mass_mₑ": 1.5, "effective_density_of_valence_states_at_300_K_per_cm3": 4.4e+19, "valence_top_at": "zone-boundary point k = (0, 0.5, 0)", "distance_to_the_next_valence_band_eV": 0.07}, "structure": {"cell": {"a": 4.513, "b": 9.075, "c": 6.421}, "sites": [["Y", "2a", 0, 0.1226, 0], ["Ta", "2a", 0, 0.6216, 0.0079], ["Pt", "2a", 0, 0.391, 0.2704], ["Pt", "2a", 0, 0.8526, 0.2345], ["Sn", "2a", 0, 0.1294, 0.4931], ["Sn", "2a", 0, 0.6254, 0.5202]], "relaxed_in": "r²SCAN", "starting_structure": "a calculated one from the Open Quantum Materials Database"}, "ground_state": {"method": "r²SCAN", "program": "dft", "energy_above_hull_meV_per_atom": 0, "magnetic_order": "none"}, "notes_on_the_results": {"notes": ["Two bands meet at the conduction bottom, to within 5 meV.", "With spin–orbit coupling the valence top is at Γ, so the holes' masses may differ from these."]}, "run_times": {"this_property": ["r²SCAN single point with band energies, 2 runs (12 atoms, 96 k-points): 18 s (bands at 1 k-point) and 39 s (bands at 48 k-points) on 4 vCPUs (AMD EPYC).", "r²SCAN single point with band energies, 5 runs (12 atoms, 96 k-points): from 21 s (bands at 257 k-points) to 32 s (bands at 320 k-points) on 16 vCPUs (AMD EPYC), summing to 2.1 min.", "BoltzTraP2, band interpolation and Boltzmann transport (12 atoms, 8 bands, 674 irreducible k-points): 26 s on 4 vCPUs (AMD EPYC).", "Together these used 40 vCPU-minutes."]}}